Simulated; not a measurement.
{"formula": "CsUO3Br", "space_group": "P2_1/m", "property": "orbital make-up of the electronic states", "method": {"name": "r²SCAN+rVV10, with Löwdin's projections of the states", "program": "our DFT code", "known_error": "In our tests on 61 crystals, our DFT code and VASP agreed within 0.05 eV on a centre and 1 point on a share nine times in ten, but another choice of orbitals often changes a share by 10 to 60% of itself, and typically moves a centre by 0.1 eV, or by 0.3 for an early metal's d and 0.7 for a metal's p."}, "notes": ["Our DFT code projects the states on free atoms' orbitals, made orthogonal by Löwdin's method, and our own script averages over energy, so counts and shares are approximate.", "A shell's centre is the mean energy of the middle 80% of its filled states, over all its element's atoms, and its marks are the means around their 10% and 90% points. Its count includes its share of the bonds, so a formally empty shell has one too.", "What a shell has below the lowest energy that is counted, as in the 2s bands of N, O and F, is left out, so its count can be short.", "Energies are from the valence-band top, and states are counted down to −12 eV, or −17 for Cs 5p. A shell may have gaps between its marks, so its centre is a mean and needn't be a level. Weight in a distant band can pull a mark far out, and the centre too.", "In reality the 5f states of U are much changed by spin–orbit coupling and by correlation, which are left out, so their figures are only a rough guide.", "The shares of the highest filled and the lowest empty state are means over any states that are degenerate with them. Those within 0.3 eV can differ, since a flatter band nearby can outweigh that state.", "The rest of the states lies in shells that aren't named, such as most elements' outer s, or in no orbital, as between the atoms. Most metals' empty p shells aren't projected on, so their neighbours' counts and shares take in part of that weight.", "The empty d shell of Cs isn't projected on, so the other atoms' shares take in part of that weight.", "The d shell of U is wide enough to take in part of the neighbours' states, so its weight in the filled states can be too high.", "These states are calculated without spin–orbit coupling, which would split Br 4p and Cs 5p.", "The remaining notes are on the crystal's structure and ground state.", "Where empty 5f levels set the gap, that in r²SCAN+rVV10 can be far narrower than a hybrid functional's, and we haven't tested it against measurement.", "With spin–orbit coupling a gap in r²SCAN+rVV10 is usually too narrow, so it needn't be nearer the real one than the gap without."], "structure": {"cell": {"a": 7.74, "b": 4.164, "c": 9.019, "beta": 104.52}, "sites": [["Cs", "2e", 0.1364, 0.25, 0.2365], ["U", "2e", 0.3897, 0.25, 0.8343], ["O", "2e", 0.1766, 0.25, 0.8875], ["O", "2e", 0.5502, 0.25, 0.0815], ["O", "2e", 0.5917, 0.25, 0.7677], ["Br", "2e", 0.7671, 0.25, 0.4187]], "relaxed_in": "r²SCAN+rVV10", "starting_structure": "a calculated one, made by putting other elements into a structure from the Materials Project or the Crystallography Open Database and relaxing it with the learned potential PET-OMat"}, "values": {"filled_shells": {"Cs 5p": {"electrons_per_atom": 6.0, "centre_eV": -6.46, "lower_mark_eV": -6.7, "upper_mark_eV": -5.5}, "U 6d": {"electrons_per_atom": 1.7, "centre_eV": -3.32, "lower_mark_eV": -4.3, "upper_mark_eV": -2.1}, "U 5f": {"electrons_per_atom": 2.6, "centre_eV": -1.94, "lower_mark_eV": -3.2, "upper_mark_eV": -0.6}, "O 2p": {"electrons_per_atom": 4.4, "centre_eV": -2.55, "lower_mark_eV": -3.9, "upper_mark_eV": -0.8}, "Br 4p": {"electrons_per_atom": 5.4, "centre_eV": -1.15, "lower_mark_eV": -2.2, "upper_mark_eV": -0.5}}, "shares_within_0.3_eV_of_the_valence_band_top_percent": {"O 2p": 63, "U 5f": 16, "Br 4p": 13, "the rest": 8}, "shares_within_0.3_eV_of_the_conduction_band_bottom_percent": {"U 5f": 97, "Br 4p": 1, "O 2p": 1}, "shares_of_the_highest_filled_state_percent": {"O 2p": 68, "U 5f": 20, "Br 4p": 2, "the rest": 10}, "shares_of_the_lowest_empty_state_percent": {"U 5f": 100}}, "ground_state": {"method": "r²SCAN+rVV10", "program": "our DFT code", "energy_above_hull_meV_per_atom": 0, "magnetic_order": "none"}, "notes_on_the_results": {"notes": ["The highest energy at which Cs 5p holds most of the states is −6.12 eV, and the next band begins 1.70 eV above that."]}, "run_times": {"this_property": ["Our DFT code, r²SCAN+rVV10 single point with density of states (12 atoms, 72 k-points, 728-point k-mesh for the density of states): 48 s on 16 vCPUs (Intel Xeon)."]}}